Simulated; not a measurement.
{"material": "amorphous Ga₀.₆Al₀.₄O₁.₀₉N₀.₂₇ on Si", "family": "amorphous insulators on silicon, germanium and other cubic channels", "design": {"channel": "Si", "host": "Ga", "guest": "Al", "share": 0.4, "nitrogen": 0.2}, "what": "one periodic stack of amorphous Ga₀.₆Al₀.₄O₁.₀₉N₀.₂₇ and Si(001), with two interfaces", "formula": "Al24Ga36N20O76Si88", "method": "A stack is periodic, with two abrupt interfaces on Si(001), and has no native oxide, interlayer, hydrogen or fixed charge. The insulator has just enough extra anions to take the electrons of the faces' cut bonds. The insulator was melted and quenched between the faces by the learned potential PET-MAD, with every mass set to 25 u, under restraints that keep the channel whole, its back bonds free of anions, the anions apart and the film unpolarised. Then r²SCAN relaxed it for up to about eight steps at one k-point, with the channel's inner planes held, and lined up the two sides by the potentials at their atoms. The insulator's edges are medians over 6 cells of the glass alone, which PET-MAD quenched and r²SCAN relaxed. They are from PBE0 with 1/ε∞ of exact exchange, in one snapshot of PET-MAD's zero-point and 300 K vibrations. The channel's edges are HSE06's at r²SCAN's lattice, with the valence edge raised as spin–orbit coupling raises r²SCAN's. The code is our DFT code, but for the channel's lattice and spin–orbit shift and the glass's ε∞, which are VASP's.", "check_against_measurements": {"summary": "This method failed its check, against internal photoemission from one group on 12 channels and photoemission from seven groups on silicon. Between channels, a change in the insulator's conduction edge over the channel's valence edge was 0.68 eV off (root mean square), where 0.5 was allowed and predicting no change gives 0.70. A change of insulator was 0.69 eV off for electrons, against 0.64, and 0.87 for holes, against 0.92. Without silica, both were about twice as far off as predicting no change. Against internal photoemission, the conduction edges of insulators other than silica lay 0.5 eV too low on silicon, on average, and 0.5 eV too high on germanium. Barriers for holes were 0.7 eV too high on average, and Al₂O₃'s and HfO₂'s on silicon 0.9 to 2.3 eV too high. Nine of the alloy channels weren't compared, SiGe among them. The channel's gap, which the barrier for electrons subtracts, is unchecked, as are the density, the permittivity and the bonds.", "properties": {}}, "caveats": ["The potential feels no long-range field, and it sets where the ions near the interface end up, and so the interface's dipole. Melting eight pairs again in r²SCAN moved their mean barriers by up to 0.7 eV, and the standard errors leave that out.", "A stack has a gap if r²SCAN gives it over 0.3 eV at its one k-point. The others are averaged in, and the mean is unsound if they are the majority.", "By our own rule, a cell is partly crystallised if its cations' strongest Bragg peak is over half a perfect crystal's. Glassy ones have 0.15 to 0.4 of it, and some lie between.", "The hybrid's gaps of these glasses can miss those of real films by about 2 eV either way. Silica's is 9.9 eV against a measured 8.9 (Afanas'ev and Stesmans, 2000)."], "this_stack": {"electron_barrier_ev": null, "hole_barrier_ev": null, "r2scan_gap_at_one_k_point_ev": 0.272}, "mean_of_all_stacks": {"electron_barrier_ev": null, "hole_barrier_ev": null, "percent_with_a_gap": 10.0}, "partly_crystallised": false, "strongest_bragg_peak_of_the_cations": 0.189, "mean_atom_of_the_channel_faces": {"bonds_to_insulator_anions": 1.938, "bonds_to_insulator_cations": 0.125, "bonds_along_the_face": 0.0, "share_with_under_four_bonds": 0.0}, "largest_force_left_ev_angstrom": 0.05, "quench_ps": 14.4, "structure_from_learned_potential": {"lattice_angstrom": [[10.88, 0.0, 0.0], [0.0, 10.88, 0.0], [0.0, 0.0, 33.158]], "sites_fractional": [["Si", 0.974, 0.9853, 0.4088], ["Si", 0.2615, 0.2944, 0.4157], ["Si", 0.9816, 0.4705, 0.4113], ["Si", 0.2624, 0.7748, 0.4084], ["Si", 0.4813, 0.9793, 0.4059], ["Si", 0.791, 0.2516, 0.4138], ["Si", 0.4937, 0.4798, 0.41], ["Si", 0.771, 0.769, 0.407], ["Si", 0.1228, 0.3761, 0.3676], ["Si", 0.3664, 0.1353, 0.374], ["Si", 0.1222, 0.8806, 0.3682], ["Si", 0.3776, 0.6252, 0.371], ["Si", 0.6375, 0.3651, 0.3723], ["Si", 0.88, 0.1255, 0.3647], ["Si", 0.6296, 0.8764, 0.3666], ["Si", 0.8761, 0.6178, 0.3697], ["Si", 0.0044, 0.2506, 0.3264], ["Si", 0.2505, 0.0054, 0.3292], ["Si", 0.0, 0.7474, 0.3288], ["Si", 0.2511, 0.5031, 0.3286], ["Si", 0.5017, 0.2492, 0.3307], ["Si", 0.75, 0.0036, 0.3264], ["Si", 0.4992, 0.7489, 0.3282], ["Si", 0.7487, 0.497, 0.3289], ["Si", 0.125, 0.125, 0.2871], ["Si", 0.375, 0.375, 0.2871], ["Si", 0.125, 0.625, 0.2871], ["Si", 0.375, 0.875, 0.2871], ["Si", 0.625, 0.125, 0.2871], ["Si", 0.875, 0.375, 0.2871], ["Si", 0.625, 0.625, 0.2871], ["Si", 0.875, 0.875, 0.2871], ["Si", 0.0, 0.0, 0.2461], ["Si", 0.25, 0.25, 0.2461], ["Si", 0.0, 0.5, 0.2461], ["Si", 0.25, 0.75, 0.2461], ["Si", 0.5, 0.0, 0.2461], ["Si", 0.75, 0.25, 0.2461], ["Si", 0.5, 0.5, 0.2461], ["Si", 0.75, 0.75, 0.2461], ["Si", 0.125, 0.375, 0.2051], ["Si", 0.375, 0.125, 0.2051], ["Si", 0.125, 0.875, 0.2051], ["Si", 0.375, 0.625, 0.2051], ["Si", 0.625, 0.375, 0.2051], ["Si", 0.875, 0.125, 0.2051], ["Si", 0.625, 0.875, 0.2051], ["Si", 0.875, 0.625, 0.2051], ["Si", 0.0, 0.25, 0.1641], ["Si", 0.25, 0.0, 0.1641], ["Si", 0.0, 0.75, 0.1641], ["Si", 0.25, 0.5, 0.1641], ["Si", 0.5, 0.25, 0.1641], ["Si", 0.75, 0.0, 0.1641], ["Si", 0.5, 0.75, 0.1641], ["Si", 0.75, 0.5, 0.1641], ["Si", 0.125, 0.125, 0.123], ["Si", 0.375, 0.375, 0.123], ["Si", 0.125, 0.625, 0.123], ["Si", 0.375, 0.875, 0.123], ["Si", 0.625, 0.125, 0.123], ["Si", 0.875, 0.375, 0.123], ["Si", 0.625, 0.625, 0.123], ["Si", 0.875, 0.875, 0.123], ["Si", 0.9993, 0.0009, 0.0822], ["Si", 0.2551, 0.2425, 0.0827], ["Si", 0.0011, 0.4986, 0.0809], ["Si", 0.252, 0.7498, 0.0795], ["Si", 0.5035, 0.9977, 0.079], ["Si", 0.7521, 0.2489, 0.0804], ["Si", 0.5, 0.5024, 0.0818], ["Si", 0.7526, 0.7489, 0.0806], ["Si", 0.1284, 0.3658, 0.0434], ["Si", 0.3765, 0.1233, 0.0374], ["Si", 0.1206, 0.8772, 0.04], ["Si", 0.3836, 0.6268, 0.0375], ["Si", 0.6251, 0.3771, 0.0406], ["Si", 0.8832, 0.1279, 0.0389], ["Si", 0.64, 0.8807, 0.037], ["Si", 0.8757, 0.6204, 0.0381], ["Si", 0.0243, 0.2358, 0.996], ["Si", 0.2223, 0.0223, 0.9981], ["Si", 0.9731, 0.7739, 0.9987], ["Si", 0.2699, 0.4693, 0.004], ["Si", 0.482, 0.2757, 0.9986], ["Si", 0.7869, 0.9924, 0.9932], ["Si", 0.5419, 0.7293, 0.9976], ["Si", 0.7358, 0.5077, 0.9958], ["O", 0.6884, 0.2752, 0.8003], ["Ga", 0.7621, 0.0431, 0.8991], ["O", 0.5486, 0.6758, 0.7576], ["Al", 0.5994, 0.9351, 0.6337], ["Ga", 0.4534, 0.0602, 0.774], ["N", 0.0293, 0.5128, 0.7293], ["O", 0.3752, 0.8743, 0.4149], ["Al", 0.2455, 0.8624, 0.9173], ["Al", 0.1406, 0.8411, 0.6949], ["O", 0.2316, 0.1942, 0.6194], ["O", 0.9862, 0.1966, 0.6666], ["Al", 0.1083, 0.7316, 0.7885], ["Ga", 0.1378, 0.6068, 0.9315], ["O", 0.288, 0.112, 0.5293], ["Al", 0.9804, 0.8498, 0.5284], ["O", 0.8849, 0.7865, 0.5671], ["O", 0.8216, 0.0131, 0.7503], ["O", 0.8039, 0.729, 0.7341], ["O", 0.0964, 0.4107, 0.659], ["O", 0.2312, 0.566, 0.5058], ["O", 0.8725, 0.2274, 0.5154], ["O", 0.3624, 0.267, 0.6921], ["Ga", 0.534, 0.7925, 0.5527], ["Ga", 0.6934, 0.0213, 0.712], ["O", 0.0346, 0.4157, 0.5158], ["O", 0.4562, 0.2025, 0.5973], ["O", 0.9554, 0.831, 0.8124], ["Al", 0.9707, 0.4584, 0.779], ["Ga", 0.0971, 0.5843, 0.639], ["Al", 0.8701, 0.0938, 0.4836], ["N", 0.446, 0.9284, 0.8096], ["Ga", 0.771, 0.8324, 0.8544], ["O", 0.0978, 0.8623, 0.8961], ["O", 0.4226, 0.5502, 0.6678], ["O", 0.8286, 0.5383, 0.7972], ["Al", 0.4422, 0.5264, 0.8522], ["N", 0.8919, 0.3579, 0.4337], ["N", 0.7644, 0.4443, 0.9457], ["O", 0.1772, 0.6763, 0.6775], ["Ga", 0.9682, 0.3657, 0.6971], ["N", 0.5425, 0.9611, 0.734], ["O", 0.5533, 0.3995, 0.5617], ["N", 0.0467, 0.5176, 0.8927], ["O", 0.7007, 0.7949, 0.8046], ["O", 0.4988, 0.7889, 0.9562], ["Ga", 0.0671, 0.192, 0.8043], ["O", 0.7105, 0.1921, 0.7166], ["O", 0.2849, 0.903, 0.7025], ["Al", 0.6833, 0.3303, 0.6903], ["N", 0.4355, 0.655, 0.5816], ["Al", 0.0922, 0.2664, 0.6333], ["Ga", 0.8363, 0.6429, 0.5388], ["O", 0.119, 0.0708, 0.8358], ["N", 0.8792, 0.8789, 0.9737], ["Ga", 0.3828, 0.1688, 0.647], ["Ga", 0.1491, 0.4563, 0.8499], ["O", 0.1755, 0.4936, 0.968], ["Al", 0.5868, 0.3006, 0.6006], ["Ga", 0.3722, 0.2558, 0.8407], ["O", 0.9954, 0.058, 0.4502], ["Ga", 0.7912, 0.932, 0.5712], ["N", 0.6549, 0.6688, 0.5314], ["O", 0.8743, 0.8739, 0.4166], ["O", 0.7346, 0.2089, 0.8878], ["Ga", 0.7186, 0.6462, 0.7745], ["Al", 0.0511, 0.9283, 0.8475], ["O", 0.3833, 0.38, 0.4138], ["N", 0.3814, 0.8623, 0.8844], ["O", 0.447, 0.1368, 0.8662], ["N", 0.8857, 0.9464, 0.8779], ["O", 0.7479, 0.0854, 0.9543], ["O", 0.5645, 0.3376, 0.654], ["Ga", 0.949, 0.6615, 0.7117], ["Ga", 0.4946, 0.9614, 0.4775], ["O", 0.2756, 0.699, 0.9257], ["O", 0.2502, 0.6628, 0.7625], ["Al", 0.4829, 0.9821, 0.8647], ["O", 0.6976, 0.721, 0.4451], ["N", 0.3134, 0.4112, 0.852], ["Al", 0.4378, 0.7228, 0.9131], ["O", 0.0226, 0.7115, 0.9556], ["Ga", 0.5813, 0.5558, 0.568], ["Ga", 0.2763, 0.9495, 0.5298], ["Ga", 0.6869, 0.5858, 0.9115], ["O", 0.4733, 0.0287, 0.6559], ["O", 0.2114, 0.3035, 0.4608], ["N", 0.6259, 0.9085, 0.5816], ["Al", 0.0222, 0.4522, 0.5685], ["Al", 0.4351, 0.9091, 0.6913], ["Ga", 0.5571, 0.8396, 0.7771], ["O", 0.7374, 0.2604, 0.5993], ["N", 0.135, 0.5619, 0.5863], ["N", 0.0441, 0.7895, 0.7383], ["Al", 0.5587, 0.3427, 0.7779], ["N", 0.4246, 0.8716, 0.5156], ["O", 0.8031, 0.5068, 0.4974], ["O", 0.1937, 0.7521, 0.4497], ["Ga", 0.1955, 0.5636, 0.721], ["Ga", 0.9367, 0.0331, 0.646], ["Al", 0.1125, 0.6492, 0.4801], ["Ga", 0.2881, 0.5705, 0.5626], ["Ga", 0.9294, 0.4138, 0.92], ["Ga", 0.313, 0.2252, 0.5675], ["O", 0.7546, 0.151, 0.4482], ["Al", 0.8944, 0.3748, 0.491], ["O", 0.1252, 0.1301, 0.9839], ["O", 0.1356, 0.8736, 0.5293], ["N", 0.4233, 0.2283, 0.7818], ["O", 0.8612, 0.9594, 0.5129], ["O", 0.542, 0.5162, 0.4537], ["O", 0.8488, 0.4103, 0.8665], ["Ga", 0.2923, 0.2778, 0.745], ["O", 0.9339, 0.6325, 0.6557], ["N", 0.906, 0.0438, 0.5912], ["Ga", 0.9122, 0.5775, 0.8534], ["O", 0.3312, 0.4545, 0.7358], ["O", 0.0586, 0.3621, 0.8138], ["O", 0.3835, 0.6612, 0.8271], ["O", 0.1485, 0.2081, 0.7551], ["N", 0.5272, 0.5915, 0.8939], ["Ga", 0.9019, 0.8659, 0.7603], ["O", 0.9642, 0.2853, 0.9538], ["O", 0.8116, 0.4155, 0.6728], ["O", 0.0538, 0.5893, 0.8142], ["O", 0.5119, 0.4739, 0.8049], ["N", 0.8148, 0.6878, 0.8862], ["Al", 0.4968, 0.6533, 0.6374], ["O", 0.0118, 0.3017, 0.5884], ["O", 0.5793, 0.3973, 0.7276], ["Ga", 0.808, 0.5404, 0.6322], ["O", 0.8738, 0.52, 0.5793], ["O", 0.7348, 0.978, 0.6612], ["Ga", 0.6638, 0.5942, 0.4803], ["Al", 0.4513, 0.4119, 0.6908], ["O", 0.5166, 0.8046, 0.6582], ["Ga", 0.8717, 0.2034, 0.5749], ["O", 0.0649, 0.5384, 0.4441], ["O", 0.6445, 0.6225, 0.9801], ["O", 0.9026, 0.326, 0.7483], ["O", 0.279, 0.3755, 0.5464], ["Ga", 0.9365, 0.833, 0.9198], ["Al", 0.3354, 0.8164, 0.8335], ["Al", 0.7924, 0.2767, 0.8428], ["O", 0.639, 0.9478, 0.8747], ["O", 0.3762, 0.3759, 0.9868], ["O", 0.0378, 0.919, 0.6649], ["O", 0.8926, 0.1779, 0.8144], ["Al", 0.1951, 0.4044, 0.502], ["O", 0.9755, 0.7031, 0.5029], ["O", 0.5493, 0.2406, 0.9566], ["Ga", 0.7027, 0.27, 0.94], ["Ga", 0.4042, 0.5897, 0.7745], ["Ga", 0.8119, 0.1904, 0.7644], ["O", 0.1822, 0.8329, 0.8216], ["O", 0.6498, 0.5938, 0.622], ["O", 0.2669, 0.9552, 0.9582]]}, "structure_after_r2scan": {"lattice_angstrom": [[10.88, 0.0, 0.0], [0.0, 10.88, 0.0], [0.0, 0.0, 33.158]], "sites_fractional": [["Si", 0.9723, 0.9859, 0.4114], ["Si", 0.2612, 0.2951, 0.417], ["Si", 0.9796, 0.4722, 0.4127], ["Si", 0.2596, 0.7773, 0.4109], ["Si", 0.4785, 0.9787, 0.4072], ["Si", 0.7896, 0.2523, 0.4161], ["Si", 0.4923, 0.4806, 0.412], ["Si", 0.7694, 0.7714, 0.4092], ["Si", 0.1223, 0.3771, 0.3688], ["Si", 0.366, 0.1358, 0.3747], ["Si", 0.1201, 0.882, 0.3689], ["Si", 0.3751, 0.6266, 0.372], ["Si", 0.636, 0.3655, 0.3728], ["Si", 0.879, 0.1259, 0.3657], ["Si", 0.6279, 0.8772, 0.3677], ["Si", 0.8742, 0.6196, 0.371], ["Si", 0.0042, 0.251, 0.3274], ["Si", 0.2502, 0.0055, 0.3299], ["Si", 0.999, 0.7473, 0.3296], ["Si", 0.2508, 0.5029, 0.3294], ["Si", 0.5011, 0.2493, 0.3312], ["Si", 0.7497, 0.0028, 0.3273], ["Si", 0.4989, 0.7487, 0.3291], ["Si", 0.7491, 0.4973, 0.3297], ["Si", 0.125, 0.125, 0.2871], ["Si", 0.375, 0.375, 0.2871], ["Si", 0.125, 0.625, 0.2871], ["Si", 0.375, 0.875, 0.2871], ["Si", 0.625, 0.125, 0.2871], ["Si", 0.875, 0.375, 0.2871], ["Si", 0.625, 0.625, 0.2871], ["Si", 0.875, 0.875, 0.2871], ["Si", 0.0, 0.0, 0.2461], ["Si", 0.25, 0.25, 0.2461], ["Si", 0.0, 0.5, 0.2461], ["Si", 0.25, 0.75, 0.2461], ["Si", 0.5, 0.0, 0.2461], ["Si", 0.75, 0.25, 0.2461], ["Si", 0.5, 0.5, 0.2461], ["Si", 0.75, 0.75, 0.2461], ["Si", 0.125, 0.375, 0.2051], ["Si", 0.375, 0.125, 0.2051], ["Si", 0.125, 0.875, 0.2051], ["Si", 0.375, 0.625, 0.2051], ["Si", 0.625, 0.375, 0.2051], ["Si", 0.875, 0.125, 0.2051], ["Si", 0.625, 0.875, 0.2051], ["Si", 0.875, 0.625, 0.2051], ["Si", 0.0, 0.25, 0.1641], ["Si", 0.25, 0.0, 0.1641], ["Si", 0.0, 0.75, 0.1641], ["Si", 0.25, 0.5, 0.1641], ["Si", 0.5, 0.25, 0.1641], ["Si", 0.75, 0.0, 0.1641], ["Si", 0.5, 0.75, 0.1641], ["Si", 0.75, 0.5, 0.1641], ["Si", 0.125, 0.125, 0.123], ["Si", 0.375, 0.375, 0.123], ["Si", 0.125, 0.625, 0.123], ["Si", 0.375, 0.875, 0.123], ["Si", 0.625, 0.125, 0.123], ["Si", 0.875, 0.375, 0.123], ["Si", 0.625, 0.625, 0.123], ["Si", 0.875, 0.875, 0.123], ["Si", 0.9985, 0.001, 0.0827], ["Si", 0.2535, 0.2432, 0.0835], ["Si", 0.9998, 0.4988, 0.0816], ["Si", 0.2519, 0.7497, 0.081], ["Si", 0.5022, 0.9979, 0.0798], ["Si", 0.7498, 0.2508, 0.0817], ["Si", 0.4988, 0.5028, 0.0824], ["Si", 0.7513, 0.7484, 0.0805], ["Si", 0.1246, 0.3649, 0.0448], ["Si", 0.3734, 0.1226, 0.0389], ["Si", 0.1211, 0.8744, 0.0417], ["Si", 0.379, 0.6264, 0.039], ["Si", 0.6211, 0.3745, 0.0417], ["Si", 0.879, 0.1309, 0.041], ["Si", 0.6342, 0.8791, 0.0374], ["Si", 0.8727, 0.6162, 0.0379], ["Si", 0.0214, 0.2338, 0.9985], ["Si", 0.2204, 0.0208, 0.0006], ["Si", 0.9725, 0.773, 0.0018], ["Si", 0.2634, 0.4715, 0.0062], ["Si", 0.474, 0.2765, 0.0006], ["Si", 0.7802, 0.996, 0.9974], ["Si", 0.5343, 0.7257, 0.9993], ["Si", 0.7279, 0.5041, 0.9965], ["O", 0.6754, 0.2624, 0.8018], ["Ga", 0.7445, 0.0342, 0.9012], ["O", 0.5376, 0.6618, 0.7604], ["Al", 0.5862, 0.9253, 0.6348], ["Ga", 0.4352, 0.0452, 0.7734], ["N", 0.021, 0.5039, 0.7314], ["O", 0.3726, 0.8751, 0.4179], ["Al", 0.2473, 0.8635, 0.9195], ["Al", 0.1344, 0.8346, 0.7001], ["O", 0.231, 0.1977, 0.6183], ["O", 0.9954, 0.2005, 0.6682], ["Al", 0.1078, 0.7113, 0.7886], ["Ga", 0.1244, 0.6057, 0.9325], ["O", 0.2949, 0.1117, 0.5289], ["Al", 0.9771, 0.8522, 0.5308], ["O", 0.8811, 0.789, 0.5697], ["O", 0.8096, 0.003, 0.7517], ["O", 0.796, 0.7174, 0.7366], ["O", 0.1016, 0.4154, 0.662], ["O", 0.2275, 0.5674, 0.5069], ["O", 0.8706, 0.2297, 0.5178], ["O", 0.3559, 0.2578, 0.6921], ["Ga", 0.5306, 0.7894, 0.5533], ["Ga", 0.683, 0.0114, 0.7127], ["O", 0.0324, 0.4166, 0.5172], ["O", 0.458, 0.196, 0.5979], ["O", 0.9273, 0.8381, 0.8176], ["Al", 0.9579, 0.4467, 0.7796], ["Ga", 0.0901, 0.5871, 0.6396], ["Al", 0.8686, 0.0955, 0.486], ["N", 0.4303, 0.9145, 0.8096], ["Ga", 0.7754, 0.8221, 0.8548], ["O", 0.1012, 0.8854, 0.899], ["O", 0.4132, 0.5416, 0.6687], ["O", 0.8158, 0.5228, 0.7975], ["Al", 0.4224, 0.5096, 0.8541], ["N", 0.8894, 0.3599, 0.4351], ["N", 0.7534, 0.4381, 0.947], ["O", 0.1669, 0.674, 0.6803], ["Ga", 0.9646, 0.3591, 0.6987], ["N", 0.5327, 0.951, 0.7353], ["O", 0.5457, 0.3955, 0.5632], ["N", 0.0342, 0.512, 0.8948], ["O", 0.689, 0.7846, 0.8056], ["O", 0.4891, 0.7784, 0.9571], ["Ga", 0.0532, 0.1851, 0.8031], ["O", 0.7007, 0.183, 0.7174], ["O", 0.2792, 0.8931, 0.7104], ["Al", 0.6769, 0.3231, 0.6918], ["N", 0.4317, 0.651, 0.5826], ["Al", 0.097, 0.2756, 0.6339], ["Ga", 0.8324, 0.6461, 0.541], ["O", 0.1112, 0.0638, 0.8336], ["N", 0.8851, 0.8898, 0.9808], ["Ga", 0.3783, 0.1624, 0.6463], ["Ga", 0.1339, 0.4452, 0.8518], ["O", 0.1642, 0.5025, 0.9721], ["Al", 0.5853, 0.2986, 0.6019], ["Ga", 0.353, 0.2402, 0.84], ["O", 0.994, 0.0588, 0.4528], ["Ga", 0.7863, 0.9331, 0.5748], ["N", 0.6524, 0.6667, 0.5334], ["O", 0.8739, 0.8749, 0.4196], ["O", 0.7214, 0.2006, 0.8896], ["Ga", 0.7081, 0.6356, 0.7764], ["Al", 0.0427, 0.9245, 0.8484], ["O", 0.3828, 0.3812, 0.4174], ["N", 0.3777, 0.8513, 0.8851], ["O", 0.4314, 0.1241, 0.8661], ["N", 0.8768, 0.9414, 0.8841], ["O", 0.7373, 0.0803, 0.9571], ["O", 0.559, 0.3316, 0.6554], ["Ga", 0.941, 0.6527, 0.7137], ["Ga", 0.4938, 0.9628, 0.479], ["O", 0.2626, 0.6974, 0.9265], ["O", 0.2416, 0.6477, 0.7626], ["Al", 0.4751, 0.9712, 0.8634], ["O", 0.6988, 0.727, 0.4484], ["N", 0.2954, 0.3934, 0.8548], ["Al", 0.4262, 0.71, 0.9144], ["O", 0.0187, 0.7224, 0.9563], ["Ga", 0.5772, 0.5519, 0.5685], ["Ga", 0.2746, 0.9497, 0.5301], ["Ga", 0.6716, 0.5701, 0.9071], ["O", 0.4561, 0.0168, 0.6564], ["O", 0.2071, 0.3032, 0.4619], ["N", 0.6203, 0.9056, 0.5829], ["Al", 0.0179, 0.4562, 0.5693], ["Al", 0.4247, 0.8988, 0.693], ["Ga", 0.5469, 0.8284, 0.7779], ["O", 0.7393, 0.2713, 0.6017], ["N", 0.1319, 0.5637, 0.5876], ["N", 0.033, 0.7806, 0.7425], ["Al", 0.5458, 0.329, 0.7789], ["N", 0.4219, 0.8707, 0.5166], ["O", 0.8024, 0.5084, 0.4993], ["O", 0.1902, 0.757, 0.4523], ["Ga", 0.1878, 0.548, 0.7197], ["Ga", 0.9505, 0.0382, 0.6474], ["Al", 0.1089, 0.6507, 0.4814], ["Ga", 0.2849, 0.5682, 0.5633], ["Ga", 0.9175, 0.4077, 0.9215], ["Ga", 0.3182, 0.2268, 0.5666], ["O", 0.754, 0.1533, 0.4508], ["Al", 0.8922, 0.3765, 0.4925], ["O", 0.1212, 0.1268, 0.9866], ["O", 0.1303, 0.8837, 0.536], ["N", 0.409, 0.2144, 0.782], ["O", 0.8592, 0.9638, 0.5164], ["O", 0.5429, 0.5172, 0.4553], ["O", 0.8394, 0.3962, 0.8683], ["Ga", 0.2831, 0.2672, 0.744], ["O", 0.9261, 0.6266, 0.6576], ["N", 0.8997, 0.0478, 0.5951], ["Ga", 0.8983, 0.5641, 0.8536], ["O", 0.3229, 0.4427, 0.7365], ["O", 0.0429, 0.3526, 0.8157], ["O", 0.3648, 0.6455, 0.8291], ["O", 0.136, 0.2059, 0.7547], ["N", 0.5065, 0.5715, 0.8968], ["Ga", 0.8881, 0.8557, 0.7633], ["O", 0.959, 0.2843, 0.957], ["O", 0.8059, 0.4103, 0.6756], ["O", 0.0406, 0.5803, 0.8154], ["O", 0.4943, 0.4568, 0.8071], ["N", 0.7896, 0.6664, 0.8814], ["Al", 0.4886, 0.6443, 0.638], ["O", 0.0083, 0.3079, 0.5908], ["O", 0.5698, 0.3869, 0.7292], ["Ga", 0.8011, 0.5322, 0.6335], ["O", 0.8702, 0.5222, 0.581], ["O", 0.7178, 0.9648, 0.6626], ["Ga", 0.6645, 0.5964, 0.4816], ["Al", 0.444, 0.4034, 0.6914], ["O", 0.5039, 0.7947, 0.6595], ["Ga", 0.8703, 0.2069, 0.5769], ["O", 0.0615, 0.54, 0.4459], ["O", 0.6359, 0.6188, 0.9843], ["O", 0.8942, 0.3135, 0.7496], ["O", 0.2769, 0.3771, 0.5471], ["Ga", 0.9528, 0.8702, 0.9281], ["Al", 0.3224, 0.8034, 0.8351], ["Al", 0.7807, 0.2646, 0.8439], ["O", 0.6321, 0.9413, 0.873], ["O", 0.369, 0.3778, 0.9889], ["O", 0.0385, 0.9225, 0.6704], ["O", 0.8809, 0.1662, 0.8157], ["Al", 0.1919, 0.4058, 0.5026], ["O", 0.975, 0.7061, 0.5055], ["O", 0.5396, 0.2379, 0.9588], ["Ga", 0.6922, 0.2647, 0.9413], ["Ga", 0.3942, 0.5756, 0.7761], ["Ga", 0.7997, 0.1797, 0.7654], ["O", 0.1652, 0.816, 0.8244], ["O", 0.6429, 0.5859, 0.6237], ["O", 0.2693, 0.9532, 0.9612]]}, "definitions": "The barrier for holes is the channel's valence edge less the insulator's, and that for electrons is the insulator's conduction edge less the channel's. By our own rule, the glass's valence edge passes over one filled level for every 20 anions, which in oxides usually puts it 0.2 to 0.7 eV under the highest, and with nitrogen can put it further. Its conduction edge passes over up to as many empty levels that are spread over fewer than ten atoms.", "notes_on_the_results": {"why_null": "Most of this design's stacks have no gap, so charge can cross their interfaces and pin the line-up. The mean barriers are left null, as are those of each stack with no gap."}, "run_times": ["r²SCAN and HSE06 on the channel's crystal in our DFT code (8 atoms): 26 s on 16 vCPUs (Intel Xeon).", "melt, quench and vibrations of the glass with PET-MAD, 6 runs (130 atoms): 3,123 to 5,122 s each on 4 vCPUs (AMD EPYC).", "r²SCAN relaxation of the glass in our DFT code, 6 runs (130 atoms): 196 to 687 s each on 16 vCPUs (AMD EPYC).", "levels of the glass in our DFT code, once with HSE06 and twice with dielectric-dependent PBE0, 6 runs (130 atoms): 336 to 909 s each on 16 vCPUs (AMD EPYC, Intel Xeon).", "melt and quench of the insulator on the channel with PET-MAD, 10 runs (244 atoms): 573 to 1,745 s each on 16 vCPUs (AMD EPYC, Intel Xeon).", "r²SCAN relaxation of the stack in our DFT code, 10 runs (244 atoms): 119 to 172 s each on 16 vCPUs (AMD EPYC, Intel Xeon)."]}